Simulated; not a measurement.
{"formula": "Hg3CdH4", "space_group": "Immm", "property": "plasma frequency and Fermi velocity", "method": {"name": "r²SCAN+rVV10", "program": "The DFT code and BoltzTraP2 26.3.1", "known_error": "In our tests on 28 metals, its plasma frequencies missed the measured ones by 13% in the median and were mostly too high, most of all in the magnets Fe and FeSn, at 1.7 and 2.6 times the measured."}, "notes": ["BoltzTraP2 interpolated the bands from 1533 irreducible k-points. The sums over the Fermi surface are at 300 K, without spin–orbit coupling. The plasma frequency is Drude's, unscreened. All electrons are taken to have one mean free path λ, which isn't calculated. Correlations that make electrons heavier are left out."], "structure": {"cell": {"a": 3.325, "b": 4.687, "c": 22.199}, "sites": [["Hg", "2a", 0, 0, 0], ["Hg", "4j", 0.5, 0, 0.1261], ["Cd", "2c", 0.5, 0.5, 0], ["H", "8m", 0.3878, 0, 0.2807]], "relaxed_in": "r²SCAN+rVV10", "starting_structure": "a calculated one from the Alexandria database"}, "values": {"plasma_frequency_eV": 3.53, "rms_fermi_velocity_1e5_m_per_s": 7.66, "resistivity_times_mean_free_path_1e-16_ohm_m2": 37.6, "lowest_plasma_frequency_eV": 0.4, "highest_plasma_frequency_eV": 4.7, "resistivity_times_mean_free_path_along_best_axis_1e-16_ohm_m2": 21.8, "resistivity_times_mean_free_path_along_worst_axis_1e-16_ohm_m2": 752}, "ground_state": {"method": "r²SCAN+rVV10", "program": "dft", "energy_above_hull_meV_per_atom": 145, "magnetic_order": "none"}, "notes_on_the_results": {"notes": ["The plasma frequency is 4.70 eV along b, 3.90 along a and 0.40 along c, with a root mean square of 3.53. On their own k-mesh, these sums have 0.18 states per eV and atom at the Fermi level.", "The resistivity times λ is 21.8 × 10⁻¹⁶ Ω m² along b, 30.7 along a and 752 along c, with a harmonic mean of 37.6."]}, "run_times": {"this_property": ["r²SCAN+rVV10 single point with band energies, 7 runs (8 atoms, 336 k-points): from 9 s (bands at 98 k-points) to 70 s (bands at 1,533 k-points) on 16 vCPUs (Intel Xeon), summing to 2.4 min.", "BoltzTraP2, band interpolation and Boltzmann transport, 4 runs (8 atoms, 3 bands): from 6 s (98 irreducible k-points) to 14 s (1,533 irreducible k-points) on 4 vCPUs (Intel Xeon), summing to 34 s.", "Together these used 41 vCPU-minutes."]}}